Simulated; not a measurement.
{"formula": "Rb2PtCl4", "space_group": "P4/mmm", "property": "band gap", "method": {"name": "HSE06, without phonons or spin–orbit coupling, but for the values that name the coupling", "program": "dft", "known_error": "We have no test on such crystals, and in our tests on nine compounds of Pd, Pt or Ir without moments, none an oxide, fluoride or chloride, HSE06 missed the measured gap by 0.3 eV on average, either way."}, "notes": ["If this gap lies between the filled and the empty d levels of Pt, excitations within that shell can absorb light far below it.", "The change that spin–orbit coupling makes to the gap is from HSE06 made self-consistent with it."], "structure": {"cell": {"a": 7.11, "c": 4.317}, "sites": [["Rb", "2e", 0, 0.5, 0.5], ["Pt", "1a", 0, 0, 0], ["Cl", "4j", 0.2302, 0.2302, 0]], "relaxed_in": "r²SCAN+rVV10", "starting_structure": "a calculated one, made by putting other elements into a structure from the Materials Project or the Crystallography Open Database and relaxing it with the learned potential PET-OMat"}, "values": {"band_gap_eV": 3.5, "gap_type": "direct", "valence_top_at": "M", "conduction_bottom_at": "M", "least_direct_gap_eV": 3.5, "band_gap_with_spin_orbit_eV": 3.23, "least_direct_gap_with_spin_orbit_eV": 3.23}, "ground_state": {"method": "r²SCAN+rVV10", "program": "dft", "energy_above_hull_meV_per_atom": 28, "band_gap_eV": 2.23, "band_gap_with_spin_orbit_eV": 1.95, "magnetic_order": "none"}, "notes_on_the_results": {"notes": ["The valence bands are as high at X, to within 0.01 eV."]}, "run_times": {"this_property": ["HSE06 single point with band energies (7 atoms, 54 k-points, bands at 5 k-points): 13 s on 16 vCPUs (Intel Xeon).", "HSE06 single point (7 atoms, 16 k-points): 6 s on 16 vCPUs (Intel Xeon).", "HSE06+SOC single point (7 atoms, 16 k-points): 24 s on 16 vCPUs (Intel Xeon).", "Together these used 11 vCPU-minutes."]}}